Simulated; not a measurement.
{"formula": "Ga(NH3)3F3", "space_group": "P2_1/c", "property": "Bader charges", "method": {"name": "r²SCAN+rVV10, with Bader's analysis of the density", "program": "our DFT code", "known_error": "In our tests on over 100 crystals, our DFT code's and VASP's mean charges of an element differed by 0.01 e in the median, and by about 0.3 e at most, in perchlorates, where our DFT code's match a calculation with all the electrons."}, "notes": ["Sites are numbered by element in the order of the structure's list, and are given only where an element's atoms differ by 0.05 e or more.", "A Bader charge is not an oxidation state: in a salt it's usually smaller, and in an alloy it also counts how the atoms share the space.", "Our own script averages the atoms' charges, and gives any maximum of the density on a bond between two like atoms of a non-metal or metalloid to those atoms.", "The remaining notes are on the crystal's structure and ground state.", "In a crystal of molecules, the gap in r²SCAN+rVV10 was typically 35 to 45% narrower than by G₀W₀ in our tests."], "values": {"mean_charges_e": {"Ga": 2.02, "N": -1.24, "H": 0.46, "F": -0.81}, "charges_of_unlike_sites_e": {"Ga1": 1.97, "Ga2": 2.08}, "mean_basin_volumes_Å3": {"Ga": 7.1, "N": 14.5, "H": 2.8, "F": 15.0}}, "structure": {"cell": {"a": 8.401, "b": 7.222, "c": 8.062, "beta": 90.67}, "sites": [["Ga", "2a", 0, 0, 0], ["Ga", "2d", 0.5, 0, 0.5], ["N", "4e", 0.0666, 0.2268, 0.5085], ["N", "4e", 0.2211, 0.5717, 0.4158], ["N", "4e", 0.4161, 0.5255, 0.7636], ["H", "4e", 0.0105, 0.1578, 0.6022], ["H", "4e", 0.0419, 0.1569, 0.401], ["H", "4e", 0.186, 0.2095, 0.5285], ["H", "4e", 0.2274, 0.5884, 0.2897], ["H", "4e", 0.2573, 0.6927, 0.4712], ["H", "4e", 0.2946, 0.541, 0.7632], ["H", "4e", 0.3021, 0.0283, 0.946], ["H", "4e", 0.4374, 0.0889, 0.1923], ["H", "4e", 0.4621, 0.6343, 0.699], ["F", "4e", 0.0778, 0.5293, 0.7251], ["F", "4e", 0.3017, 0.5912, 0.0778], ["F", "4e", 0.4204, 0.2502, 0.5036]], "relaxed_in": "r²SCAN+rVV10", "starting_structure": "a calculated one from the Materials Project"}, "ground_state": {"method": "r²SCAN+rVV10", "program": "our DFT code", "energy_above_hull_meV_per_atom": 0, "magnetic_order": "none"}, "run_times": {"this_property": ["Our DFT code, r²SCAN+rVV10 single point with Bader charges (64 atoms, 90 k-points): 20 s on 16 vCPUs (AMD EPYC)."]}}